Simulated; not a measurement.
{"reaction": "Si(NH2)(OMe)3 → Si(OMe)3 + NH2", "what": "Loss of NH2 from aminotrimethoxysilane as a radical, in the gas", "ligands": {"NH2": "amido", "OMe": "methoxo"}, "about": "Each species is calculated as one uncharged molecule in vacuum, in its lowest form found, whatever its form in a real solid, liquid or vapour. Molecules are chosen to fill series, and some have never been made.", "series": ["Loss of NH2 from M(NH2)(OMe)3 as a radical, in the gas", "Loss of X from Si(OMe)3X as a radical, in the gas", "Loss of NH2 from Si(NH2)Z3 as a radical, in the gas"], "method": {"program": "The DFT code, in Gaussian basis sets, with all electrons and scalar relativity (X2C).", "structures": "Shapes, conformers and spins were searched with the learned potential OrbMol-v2. The lowest few of each spin were then relaxed in PBE0-D3(BJ), which also gave the harmonic vibrations. That used x2c-TZVPPall on C and H, and the energies' basis on other atoms.", "energies": "Single points on those structures, each with a search for lower electronic states, in x2c-TZVPPall (quadruple zeta from K on) with added diffuse functions, and with no counterpoise correction. Open shells are unrestricted, and so is a singlet where that lowers it. Each species has the spin that is lowest in ωB97M-V, which is the main method. ωB97M(2) is a double hybrid.", "CCSD(T)": "On restricted Hartree–Fock orbitals, in x2c-TZVPPall, plus MP2's change on going to x2c-QZVPPall with added diffuse functions. Hf to Hg instead have cc-pwCVTZ-PP and cc-pwCVQZ-PP, with core potentials. The valence is correlated, with any shells just under it, and the rest is frozen. It isn't extrapolated to a complete basis.", "thermal_terms": "An ideal gas at 1 bar, of rigid rotors with PBE0-D3(BJ)'s unscaled harmonic vibrations. The entropy of modes under about 100 cm⁻¹ is damped by Grimme's formula. Only one conformer counts, so entropies and free energies of floppy molecules are rough. All the methods share these terms, and the spin–orbit shift.", "charges_and_bond_orders": "Intrinsic charges and spin populations come from the DFT code's own form of intrinsic atomic orbitals, and bond orders are Wiberg–Mayer indices in similar orbitals.", "spin_orbit_coupling": "Only degenerate radicals' first-order lowering is counted, from their PBE0 orbitals, or for a free atom from the DFT code's built-in PBE atom."}, "check_against_measurements": "This reaction counts as unchecked, as the check had too few cases like it. On 36 measured main-group bond enthalpies (nearly all to H, halogens or alkyls, and none of them to Ga or In), ωB97M-V is off by a mean of 10 kJ/mol (3.1%), and passes the marks that were set beforehand.", "check_of_the_search": "Of 139 random reactions that were searched again, with 2.5 times the effort and other random starts, 0 of 263 species and 2 of 32 saddles came out over 4 kJ/mol lower. The largest fall in a barrier was 41 kJ/mol (13%). The reaction enthalpies moved by a mean of 0.1 kJ/mol (0.04%). That leaves out 1 whose repeat hadn't ended.", "products_less_reactants": {"enthalpy_at_298_K_kJ_per_mol": {"ωB97M-V": 490.8, "PBE0-D3(BJ)": 463.7, "r²SCAN-D4": 451.8, "ωB97M(2)": 486.8, "CCSD(T)": 482.2}, "agreement": "The 5 values agree on its sign. They span 39 kJ/mol, or 8% of ωB97M-V's.", "its_parts_kJ_per_mol": {"ωB97M-V electronic energy": 506.7, "spin–orbit shift": 0.0, "PBE0-D3(BJ) zero-point energy": -21.2, "heating to 298 K": 5.3}, "PBE0-D3(BJ)_entropy_at_298_K_J_per_mol_K": 163, "ωB97M-V_Gibbs_energy_at_1_bar_kJ_per_mol": {"298 K": 442, "500 K": 410, "700 K": 378}, "D3(BJ)_dispersion's_part_of_PBE0's_value_kJ_per_mol": 8.2}, "the_broken_bond_in_PBE0-D3(BJ)": {"ligand": "NH2", "distances_Å": {"Si–N": 1.697}, "bond_order": 0.86, "relaxed_force_constant_N_per_m": 422, "ligand's_intrinsic_charge_e": -0.37, "ligand's_Bader_charge_e": -0.77, "electronic_energy_to_part_the_unrelaxed_fragments_kJ_per_mol": 489, "their_relaxation_afterwards_kJ_per_mol": {"the rest": -5, "the ligand": -6}}, "ceilings_on_the_rate": {"method": "A rough ceiling, as no path was searched: the equilibrium constant, times the rate at which the two products would rejoin if every collision of hard spheres 5 Å across did so, and at most kT/h. A barrier to rejoining, a change of spin or the need to line up makes the real rate lower, perhaps by powers of ten. It's the forward rate alone, in the high-pressure limit, so a small molecule at a reactor's pressure can be far slower, and a surface far faster. The rates aren't checked against measurements, and an error of 10 kJ/mol changes one 8-fold at 300 °C. The methods share their entropies, whose error can be tenfold too, and isn't in the spread.", "200 °C": {"log10_of_the_rate_per_s": {"ωB97M-V": -35.7, "PBE0-D3(BJ)": -32.7, "r²SCAN-D4": -31.4, "ωB97M(2)": -35.3, "CCSD(T)": -34.8}, "spread_across_methods_in_powers_of_ten": 4.3, "in_ωB97M-V": {"set_by": "the products' parting", "ΔH_kJ_per_mol": 490, "log10_of_the_prefactor_of_exp(−ΔH/RT)_per_s": 18.4}}, "300 °C": {"log10_of_the_rate_per_s": {"ωB97M-V": -26.3, "PBE0-D3(BJ)": -23.9, "r²SCAN-D4": -22.8, "ωB97M(2)": -26.0, "CCSD(T)": -25.5}, "spread_across_methods_in_powers_of_ten": 3.6, "in_ωB97M-V": {"set_by": "the products' parting", "ΔH_kJ_per_mol": 490, "log10_of_the_prefactor_of_exp(−ΔH/RT)_per_s": 18.3}}, "400 °C": {"log10_of_the_rate_per_s": {"ωB97M-V": -19.8, "PBE0-D3(BJ)": -17.6, "r²SCAN-D4": -16.7, "ωB97M(2)": -19.4, "CCSD(T)": -19.1}, "spread_across_methods_in_powers_of_ten": 3.0, "in_ωB97M-V": {"set_by": "the products' parting", "ΔH_kJ_per_mol": 489, "log10_of_the_prefactor_of_exp(−ΔH/RT)_per_s": 18.2}}}, "species": [{"species": "Si(NH2)(OMe)3", "name": "aminotrimethoxysilane", "formula": "C3H11NO3Si", "spin": "singlet", "starts_relaxed": {"by the learned potential": 32, "by DFT, until clearly higher": 3}, "in_PBE0-D3(BJ)": {"bonds_to_the_centre": [{"ligand": "NH2", "count": 1, "distances_Å": {"Si–N": 1.697}, "bond_order": 0.86, "relaxed_force_constant_N_per_m": 422, "ligand's_intrinsic_charge_e": -0.37}, {"ligand": "OMe", "count": 3, "distances_Å": {"Si–O": 1.632}, "bond_order": 0.75, "relaxed_force_constant_N_per_m": 477, "ligand's_intrinsic_charge_e": -0.47}], "angles_degrees": {"N–Si–O": [105, 108, 118], "O–Si–O": [105, 106, 115]}, "centre's_charge_e": {"intrinsic": 1.76, "Bader": 3.25}, "dipole_moment_D": 1.12, "highest_filled_level_eV": -7.48, "orbital_gap_eV": 7.23, "zero_point_energy_kJ_per_mol": 407.3, "entropy_at_298_K_J_per_mol_K": 459, "strongest_harmonic_infrared_bands_[cm⁻¹,km/mol]": [[830, 133], [902, 166], [920, 167], [1151, 581], [1219, 316]], "atoms_Å": "Si 0.000 0.000 0.000; N 1.422 -0.236 -0.896; H 2.157 0.449 -0.914; H 1.440 -0.835 -1.703; C -0.957 2.389 -0.762; O -1.129 1.000 -0.622; H -0.132 2.622 -1.444; H -0.760 2.865 0.203; H -1.874 2.808 -1.179; C -2.035 -1.678 0.487; O -0.698 -1.465 0.092; H -2.254 -2.740 0.380; H -2.728 -1.106 -0.134; H -2.189 -1.394 1.533; C 1.315 0.087 2.342; O 0.406 0.667 1.435; H 1.558 0.827 3.105; H 2.238 -0.225 1.846; H 0.876 -0.788 2.832"}}, {"species": "Si(OMe)3", "name": "trimethoxosilicon", "formula": "C3H9O3Si", "spin": "doublet", "⟨S²⟩_in_ωB97M-V": 0.751, "starts_relaxed": {"by the learned potential": 32, "by DFT, until clearly higher": 2}, "in_PBE0-D3(BJ)": {"bonds_to_the_centre": [{"ligand": "OMe", "count": 3, "distances_Å": {"Si–O": 1.635}, "bond_order": 0.82, "relaxed_force_constant_N_per_m": 456, "ligand's_intrinsic_charge_e": -0.45}], "angles_degrees": {"O–Si–O": [108]}, "centre's_charge_e": {"intrinsic": 1.34, "Bader": 2.45}, "centre's_intrinsic_spin_population": 0.73, "dipole_moment_D": 0.55, "highest_filled_level_eV": -5.62, "orbital_gap_eV": 3.81, "zero_point_energy_kJ_per_mol": 335.6, "entropy_at_298_K_J_per_mol_K": 427, "strongest_harmonic_infrared_bands_[cm⁻¹,km/mol]": [[823, 181], [1141, 726], [1209, 246], [3029, 204], [3098, 80]], "atoms_Å": "Si 0.000 0.000 0.000; C 1.445 -1.307 1.879; O 1.193 -0.985 0.527; H 1.682 -0.411 2.458; H 2.299 -1.983 1.908; H 0.588 -1.808 2.337; C 0.248 -0.805 -2.572; O 0.193 0.224 -1.608; H 0.373 -0.341 -3.551; H 1.093 -1.473 -2.386; H -0.674 -1.394 -2.581; C -0.594 2.602 0.453; O 0.165 1.447 0.743; H -0.453 2.915 -0.584; H -1.661 2.433 0.629; H -0.255 3.400 1.113"}}, {"species": "NH2", "name": "aminyl radical", "formula": "H2N", "smiles": "[NH2]", "spin": "doublet", "⟨S²⟩_in_ωB97M-V": 0.753}], "run_times": ["search over shapes, conformers and spins, with the learned potential OrbMol-v2, 3 runs (3 to 19 atoms): 13 to 170 s each on 4 vCPUs (AMD EPYC).", "PBE0-D3(BJ) relaxations and vibrations, in the DFT code, 2 runs (16 to 19 atoms): 60 to 74 s each on 8 vCPUs (AMD EPYC).", "single points in four functionals, with PBE0's charges and bond orders, in the DFT code, 2 runs (16 to 19 atoms): 38 to 62 s each on 8 vCPUs (AMD EPYC).", "PBE0-D3(BJ) relaxations and vibrations, in the DFT code (3 atoms): 11 s on 4 vCPUs (AMD EPYC).", "single points in four functionals, with PBE0's charges and bond orders, in the DFT code (3 atoms): 13 s on 4 vCPUs (AMD EPYC).", "CCSD(T) in a triple-zeta basis, and MP2 in a quadruple-zeta one, in the DFT code, 2 runs (16 to 19 atoms): 257 to 532 s each on 16 vCPUs (AMD EPYC).", "CCSD(T) in a triple-zeta basis, and MP2 in a quadruple-zeta one, in the DFT code (3 atoms): 6 s on 4 vCPUs (AMD EPYC).", "PBE0-D3(BJ) single points of the two unrelaxed fragments, in the DFT code (16 atoms): 11 s on 4 vCPUs (AMD EPYC)."]}